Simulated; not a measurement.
{"formula": "Y2NiIr4Si3", "space_group": "P-4m2", "property": "relaxed structure and formation energy", "method": {"name": "r²SCAN", "program": "our DFT code", "known_error": "On magnetic metals in our tests, it missed measured formation enthalpies by 0.08 eV per atom and volumes by 2% on average. Its competing phases and elements may have used any of our builds. Put on one zero, their energies agreed within 0.13 meV per atom in nine of ten, but about one magnetic run in fifty ended in another state."}, "notes": ["A learned potential took the relaxation's first steps, and DFT finished it. No distortion of lower symmetry was looked for, except any that an order of spins or orbitals brings, so the crystal may be unstable against one.", "The values with spin–orbit coupling rest on a further run, with no atom moved and the spins started along c. All the others leave it out. In our tests on six compounds, our DFT code and VASP differed by 0.01 eV per atom on average in the coupling's effect on the formation energy.", "The hull is built from a list of measured and predicted phases of these elements, in the same method. Most of those were relaxed by a learned potential and then loosely by DFT, which in a few left the potential's cell as it was.", "In our tests the cohesive energies of 22 transition metals missed by 0.4 eV per atom on average, and a compound carries its elements' errors in proportion.", "The states at the Fermi level are averaged over about 0.1 eV.", "A label such as Ir1 counts that element's sites, in the structure's order.", "The formation energy is relative to hcp Y (ferromagnetic in r²SCAN, unlike the real metal; the moments lower that metal by about 40 meV per Y atom), ferromagnetic fcc Ni, fcc Ir and diamond Si.", "Our list of phases has no other structure of this formula, so none was compared."], "caution": "Some of these results are doubtful; see the notes after them.", "values": {"formation_energy_eV_per_atom": -1.012, "energy_above_hull_meV_per_atom": 32, "cohesive_energy_eV_per_atom": 6.55, "band_gap_eV": 0.0, "states_at_fermi_level_per_eV_per_atom": 0.47, "unenhanced_sommerfeld_coefficient_mJ_per_K2_per_mol_of_atoms": 1.12, "density_g_per_cm3": 11.01, "volume_Å3_per_atom": 16.43, "magnetic_order": "antiferromagnetic", "kind_of_order_is_decided_in_this_method": false, "net_moment_μB_per_formula_unit": 0.0, "formation_energy_with_spin_orbit_eV_per_atom": -0.999, "band_gap_with_spin_orbit_eV": 0.0, "states_at_fermi_level_with_spin_orbit_per_eV_per_atom": 0.54, "dimensions_of_bonding": 3, "is_polar": false, "nearest_neighbours_Å": {"Ir–Si": 2.35, "Ni–Ir": 2.42, "Y–Ir": 3.09}, "neighbours": {"Y": "8 Ir (4 at 3.09 and 4 at 3.23 Å), 6 Si (4 at 3.13 and 2 at 3.17 Å) and 2 Ni at 3.17 Å [1 more Si at 3.79 Å]", "Ni": "4 Ir at 2.42 Å, 4 Si at 2.88 Å and 4 Y at 3.17 Å", "Ir1 and Ir2": "4 Si at 2.41 Å, 4 Ir at 2.88 Å and 4 Y at 3.23 Å", "Ir3": "3 Si (1 at 2.35 and 2 at 2.42 Å), 2 Ni at 2.42 Å and 4 Y at 3.09 Å", "Si1": "4 Ir at 2.42 Å, 4 Ni at 2.88 Å and 4 Y at 3.17 Å [distorted cuboctahedron]", "Si2": "5 Ir (1 at 2.35 and 4 at 2.41 Å) and 4 Y at 3.13 Å"}, "shortest_distances_of_other_pairs_Å": {"Si–Si": 3.86}, "lowest_mixture_of_other_formulas": [{"formula": "YIr2Si", "space_group": "I4_1/amd", "share_of_atoms": 0.533, "formation_energy_eV_per_atom": -1.115, "structure_is_by_analogy": true}, {"formula": "YIr2Si2", "space_group": "I4/mmm", "share_of_atoms": 0.333, "formation_energy_eV_per_atom": -1.175, "structure_is_from": "the Materials Project"}, {"formula": "Ni3Si", "space_group": "Pm-3m", "share_of_atoms": 0.133, "formation_energy_eV_per_atom": -0.437, "structure_is_from": "the Materials Project"}], "energy_above_that_mixture_meV_per_atom": 32}, "structure": {"cell": {"a": 4.078, "c": 9.885}, "sites": [["Y", "2g", 0, 0.5, 0.2461], ["Ni", "1a", 0, 0, 0], ["Ir", "1c", 0.5, 0.5, 0.5], ["Ir", "1d", 0, 0, 0.5], ["Ir", "2g", 0, 0.5, 0.8674], ["Si", "1b", 0.5, 0.5, 0], ["Si", "2g", 0, 0.5, 0.63]], "relaxed_in": "r²SCAN", "before_relaxation": {"source": "a calculated one from the Alexandria database", "space_group": "P-4m2", "cell": {"a": 4.095, "c": 9.994}, "sites": [["Y", "2g", 0, 0.5, 0.2468], ["Ni", "1a", 0, 0, 0], ["Ir", "1c", 0.5, 0.5, 0.5], ["Ir", "1d", 0, 0, 0.5], ["Ir", "2g", 0, 0.5, 0.8663], ["Si", "1b", 0.5, 0.5, 0], ["Si", "2g", 0, 0.5, 0.6301]]}}, "notes_on_the_results": {"notes": ["The magnetic order is undecided, since the lowest states are too close to rank with confidence. DFT often gives a metal weak moments that the real one lacks, so this one's may not be real."]}, "run_times": {"relaxation_and_ground_state": ["The learned potential PET-OMat, first guess at the structure, which DFT may not use (10 atoms): 9 s on 4 vCPUs (AMD EPYC).", "Our DFT code, r²SCAN single point, 7 runs: from 10 s (10 atoms, 196 k-points, light settings) to 47 s (20 atoms, 98 k-points, spin-polarised, light settings) on 4 vCPUs (AMD EPYC), summing to 2.6 min.", "Our DFT code, r²SCAN single point, 4 runs (spin-polarised): from 16 s (10 atoms, 576 k-points) to 37 s (20 atoms, 288 k-points) on 16 vCPUs (AMD EPYC), summing to 1.9 min.", "Our DFT code, r²SCAN relaxation, 2 runs (10 atoms, 256 k-points, spin-polarised, 5 steps): 18 to 19 s each on 16 vCPUs (AMD EPYC).", "Our DFT code, r²SCAN single point (20 atoms, 100 k-points, spin-polarised, light settings): 95 s on 4 vCPUs (AMD EPYC).", "Our DFT code, r²SCAN single point (20 atoms, 108 k-points, spin-polarised, light settings): 25 s on 16 vCPUs (AMD EPYC).", "Our DFT code, r²SCAN single point with band energies (20 atoms, 288 k-points, bands at 96 k-points, spin-polarised): 65 s on 16 vCPUs (AMD EPYC).", "Our DFT code, r²SCAN single point with density of states (20 atoms, 50 k-points, 400-point k-mesh for the density of states, spin-polarised): 27 s on 16 vCPUs (AMD EPYC).", "Our DFT code, r²SCAN+SOC single point with density of states (20 atoms, 50 k-points, 400-point k-mesh for the density of states): 76 s on 16 vCPUs (AMD EPYC).", "Together these used 1.8 vCPU-hours."]}}